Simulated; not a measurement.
{"formula": "La11Rh4Ag9", "space_group": "Cmmm", "property": "electric field gradients and quadrupole couplings", "method": {"name": "r²SCAN", "program": "dft", "known_error": "In our tests on 74 crystals, 83 quadrupole couplings of various elements lay typically 10% from the measured ones, and within 25% four times in five, though small ones can be far off."}, "notes": ["The gradients are for atoms at rest. Vzz is the tensor's principal value of largest size. A coupling is the size of eQVzz/h, for the isotope's tabulated quadrupole moment Q (Stone, IAEA, INDC(NDS)-0833, 2021). A site's number counts its element's sites in the structure's order."], "caution": "Some of these results are doubtful; see the notes after them.", "values": {"sites": {"La1": {"Vzz_1e21_V_per_m2": -10.6, "asymmetry": 0.58, "Vzz_axis": "along a", "isotope": "139La", "quadrupole_coupling_size_MHz": 52.8, "highest_NQR_line_MHz": 10.9}, "La2": {"Vzz_1e21_V_per_m2": 2.94, "asymmetry": 0.98, "isotope": "139La", "quadrupole_coupling_size_MHz": 14.6, "highest_NQR_line_MHz": 2.81}, "La3": {"Vzz_1e21_V_per_m2": 8.02, "asymmetry": 0.61, "Vzz_axis": "along a (towards a neighbouring La)", "isotope": "139La", "quadrupole_coupling_size_MHz": 40.0, "highest_NQR_line_MHz": 8.22}, "La4": {"Vzz_1e21_V_per_m2": -2.44, "asymmetry": 0.3, "Vzz_axis": "along c", "isotope": "139La", "quadrupole_coupling_size_MHz": 12.2, "highest_NQR_line_MHz": 2.58}, "La5": {"Vzz_1e21_V_per_m2": -6.16, "asymmetry": 0.18, "Vzz_axis": "along c", "isotope": "139La", "quadrupole_coupling_size_MHz": 30.7, "highest_NQR_line_MHz": 6.55}, "Rh": {"Vzz_1e21_V_per_m2": 7.55, "asymmetry": 0.33}, "Ag1": {"Vzz_1e21_V_per_m2": 6.09, "asymmetry": 0.04}, "Ag2": {"Vzz_1e21_V_per_m2": 3.41, "asymmetry": 0.46}, "Ag3": {"Vzz_1e21_V_per_m2": -5.77, "asymmetry": 0.49}}}, "structure": {"cell": {"a": 14.647, "b": 21.985, "c": 3.82}, "sites": [["La", "2a", 0, 0, 0], ["La", "4g", 0.3062, 0, 0], ["La", "4i", 0, 0.1686, 0], ["La", "4i", 0, 0.3711, 0], ["La", "8p", 0.2451, 0.1674, 0], ["Rh", "8q", 0.153, 0.3995, 0.5], ["Ag", "2c", 0.5, 0, 0.5], ["Ag", "8q", 0.1034, 0.2648, 0.5], ["Ag", "8q", 0.1419, 0.0698, 0.5]], "relaxed_in": "r²SCAN", "starting_structure": "a calculated one from the Alexandria database"}, "ground_state": {"method": "r²SCAN", "program": "dft", "energy_above_hull_meV_per_atom": 28, "magnetic_order": "none"}, "notes_on_the_results": {"notes": ["At Rh, Ag1, Ag2 and Ag3, a coarser mesh of k-points may change the gradient by up to a quarter, or by 0.04 × 10²¹ V/m² where it is small.", "Where the asymmetry is near 1, Vzz's sign and axis say little."]}, "run_times": {"this_property": ["r²SCAN single point with electric field gradients, 2 runs (24 atoms): 66 s (168 k-points) and 69 s (288 k-points) on 16 vCPUs (Intel Xeon)."]}}